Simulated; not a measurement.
{"fragment": "Si3H8", "formula": "Si3H8", "covered_by": "Nb*, 26 in the cell, or 16.9 a nm²", "face": "NbSi₂(10-12)", "about": "Part of a network of reactions for the thermal atomic layer deposition of NbSi2 on itself. The slab was cut from the crystal at rev-vdW-DF2's lattice (a = 4.810, c = 6.607 Å), and is 7.6 Å thick, with its lowest 52% of atoms held and Si outermost. In rev-vdW-DF2 it had the lowest surface energy, by only 1 to 3%, of 24 endings of 6 low-index faces that aren't polar, each in its smallest cell, at chemical potentials midway between those of the film's equilibria with its two neighbouring solids. In rev-vdW-DF2's tests of this slab with Cl, CO and an adatom, a finer k-mesh than the energies' moved an energy of adsorption by up to 0.006 eV (0.5%), a wider cell (where the site was the same) by 0.01 eV (1.0%), and more held layers by 0.03 eV (2.5%), where the percentages are of those energies' mean size.", "method": "Plane-wave PAW DFT in our DFT code. rev-vdW-DF2 made the structures and vibrations, from starts that learned potentials proposed, and r²SCAN+rVV10, optB88-vdW and RPBE are single points on those structures. optB88-vdW is close kin to rev-vdW-DF2, so their agreement shows little. RPBE has no dispersion, so it binds large fragments too weakly, to the slab and to each other. A star marks what is adsorbed. Energies are electronic, with no zero-point energy unless they say so. PET-MAD ran with D3 dispersion. The slab is Nb27Si60, with its lowest 45 atoms held, in a cell of 1.53 nm² by 30 Å, with a dipole correction. Its k-mesh is 2×2 shifted for structures and 3×3 shifted for energies, which are extrapolated from a Gaussian smearing of 0.2 eV. Each energy had a search for lower electronic states. rev-vdW-DF2's also tested for a magnet, and the other methods have spin only where it found one. In a bond or a structure the slab's atoms are marked (s) and the layer's (l), and z is from the slab's highest atom under the layer alone. Atoms count as bonded within 1.22 times the sum of their covalent radii plus 0.1 Å, and hollows of different stacking aren't told apart. The layer serves as the surface. Its atoms stay near their places in the lowest arrangement found in which all touch the slab, and none of the slab's moves by over about 1.8 Å. Each energy is taken against that layer alone. Whatever the equation names is added to the whole layer. Whether such a layer would form, or last at a process's temperature, isn't tested here.", "the_layer_alone_in_rev-vdW-DF2": {"copies_by_their_bonds": {"Nb to 1 Si": 9, "Nb to 1 Nb and 2 Si": 4, "Nb to 2 Nb and 5 Si": 3, "Nb to 1 Nb and 3 Si": 3, "Nb to 3 Nb and 4 Si": 3, "Nb to 2 Nb and 3 Si": 2, "Nb to 1 Nb and 1 Si": 1, "Nb to 2 Nb and 4 Si": 1}, "contacts_of_bonding_length_between_copies": {"Nb–Nb": 82}, "it_rebuilds_the_face": "It moves atoms of the slab by up to about 1.8 Å."}, "known_errors": ["Against 9 binding energies of H, O and small molecules on Ru, Rh and Ir, derived from measurements, the mean absolute error was 0.33 eV (29% of the mean size) in rev-vdW-DF2, 0.49 (43%) in r²SCAN+rVV10, 0.33 (29%) in optB88-vdW and 0.29 (25%) in RPBE. In rev-vdW-DF2, all of them were too strong. RPBE's error is mostly that of NH₃ and two alkanes, which it binds too weakly or not at all. In rev-vdW-DF2, 7 differences between them of over 0.2 eV (0.61 on average) were 25% off, and 100% had the right sign. So rev-vdW-DF2 missed our pass mark (0.2 eV and 25%, with differences under 50% off and 85% right in sign). Trends between faces are barely tested. No measured case had a halogen, a precursor or a large ligand, or was on Mo or a compound.", "That check is of clean faces. Among spectators only two values were checked, water's binding among O on Ru and CO's barrier to burning among O on Rh (with 0.44 of a layer, against the measured 0.5), and the mean absolute error was 0.18 eV (20% of the mean size) in rev-vdW-DF2, 0.33 (37%) in r²SCAN+rVV10, 0.18 (21%) in optB88-vdW and 0.27 (30%) in RPBE. These are too few for a pass.", "A lower arrangement may exist. A fragment that is no step's reactant has seldom had such a start.", "Of 161 random states and tops on covered faces, a search twice as long from another seed found one lower by over 0.1 eV for 29 (18%), by 1.12 eV at most, and only a higher one for 25. It found one for 1 of the 2 that had none.", "In 14 random cases with no spin in the narrower cells, VASP's r²SCAN+rVV10 gave the saddles' heights over their two ends within 0.008 eV of this program's on average (1.0% of their mean size), and 0.04 eV at worst."], "search": "The learned potential PET-MAD relaxed 112 starts, and then 64 changes to the lowest. The starts brought the free molecule down onto the layer, and as that could bond its centre to the surface, 48 more were docked. Another learned potential relaxed the lowest again, with more starts. DFT relaxed 2 of the proposed structures.", "outcome": "No minimum was found in which it and the layer both stay whole. In rev-vdW-DF2 the lowest of the starts that broke gave SiH2SiH2* + SiH2* + 2 H*.", "run_times": ["a search for a fragment's layers with the learned potential PET-MAD (117 atoms): 2,998 s on 16 vCPUs (AMD EPYC).", "anneals by molecular dynamics, and relaxations with a learned potential, and not DFT (113 atoms): 100 s on one shared H100.", "relaxations with a learned potential, and not DFT, 2 runs (113 to 124 atoms): 2 to 37 s each on one shared H100.", "rev-vdW-DF2 relaxation of a slab in our DFT code, 6 runs (113 to 124 atoms): 235 to 947 s each on 16 vCPUs (AMD EPYC).", "rev-vdW-DF2 single point on a slab in our DFT code, with a search for lower electronic states, 3 runs (113 atoms): 52 to 1,480 s each on 16 vCPUs (AMD EPYC, Intel Xeon).", "a search for a fragment's poses with the learned potential PET-MAD (124 atoms): 1,822 s on 16 vCPUs (AMD EPYC).", "r²SCAN+rVV10 single point on a slab in our DFT code, with a search for lower electronic states (113 atoms): 257 s on 16 vCPUs (AMD EPYC).", "optB88-vdW single point on a slab in our DFT code, with a search for lower electronic states (113 atoms): 126 s on 16 vCPUs (Intel Xeon).", "RPBE single point on a slab in our DFT code, with a search for lower electronic states (113 atoms): 78 s on 16 vCPUs (AMD EPYC)."]}